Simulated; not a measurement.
{"formula": "La2Hf2O7", "space_group": "Fd-3m", "property": "relaxed structure and ground state", "method": {"name": "PBEsol", "program": "dft", "in_general": "The crystal is relaxed with density functional theory in a plane-wave PAW code, using PBEsol, a GGA functional, with spin. DFT starts from a learned potential's guess (PET-MAD or PET-OMat) where that lies near the starting structure, and from the starting structure too where the guess goes far. A few collinear magnetic orders are tried wherever a moment survives, and the relaxation keeps the starting symmetry unless such an order lowers it. All this is at 0 K, for perfectly ordered crystals, without zero-point energy, spin–orbit coupling, a Hubbard U or long-range dispersion forces."}, "structure": {"origin_choice": 2, "cell": {"a": 10.709}, "sites": [["La", "16c", 0, 0, 0], ["Hf", "16d", 0.5, 0.5, 0.5], ["O", "8a", 0.125, 0.125, 0.125], ["O", "48f", 0.4186, 0.125, 0.125]], "relaxed_in": "PBEsol", "starting_structure": "a calculated one from the Materials Project", "before_relaxation": {"space_group": "Fd-3m", "origin_choice": 2, "cell": {"a": 10.739}, "sites": [["La", "16c", 0, 0, 0], ["Hf", "16d", 0.5, 0.5, 0.5], ["O", "8a", 0.125, 0.125, 0.125], ["O", "48f", 0.4205, 0.125, 0.125]]}}, "values": {"volume_Å3_per_atom": 13.96, "density_g_per_cm3": 8.08, "formation_energy_eV_per_atom": -3.602, "band_gap_eV": 4.2, "least_direct_gap_eV": 4.2, "magnetic_order": "none"}, "notes_on_the_results": {"notes": ["Relaxed La₂Hf₂O₇: space group Fd-3m, 22 atoms in the primitive cell, 13.96 Å³ per atom, 8.08 g/cm³", "Neighbours: La has 8 O (2 at 2.32 and 6 at 2.62 Å, the nearest two 180° apart). Hf has 6 O at 2.08 Å [HfO₆ octahedron, angles 83 to 97°]. O1 has 4 La at 2.32 Å. O2 has 2 Hf at 2.08 Å (131° apart) and 2 La at 2.62 Å. The shortest La–La distance is 3.79 Å, La–Hf 3.79 Å and Hf–Hf 3.79 Å.", "Formation energy: −3.602 eV per atom, from double hcp La (space group P6_3/mmc), hcp Hf (space group P6_3/mmc) and O₂ molecules.", "Magnetism: no moments survive from a start with parallel spins.", "Band gap (PBEsol): 4.20 eV, direct, at Γ."]}, "run_times": {"this_calculation": ["The learned potential PET-MAD, first guess at the structure, which DFT may not use (22 atoms): 8 s on 4 vCPUs (AMD EPYC).", "PBEsol single point, 2 runs (22 atoms): 12 s (3×3×3 k-mesh, spin-polarised) and 13 s (5×5×5 k-mesh) on 4 vCPUs (Intel Xeon).", "PBEsol relaxation (22 atoms, 3×3×3 k-mesh, 6 steps): 13 s on 4 vCPUs (Intel Xeon).", "PBEsol single point with band energies, 2 runs (22 atoms, 3×3×3 k-mesh): 9 s (bands at 5 k-points) and 17 s (bands at 20 k-points) on 4 vCPUs (Intel Xeon).", "Together these used 4.8 vCPU-minutes."]}}